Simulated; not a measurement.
{"formula": "MnSn2", "space_group": "I4/mcm", "property": "magnetic ground state among collinear orders", "method": {"name": "r²SCAN", "program": "dft", "known_error": "On metals of V to Ni other than oxides and halides in our tests, it told rightly whether a magnet has a net moment or is an antiferromagnet in 82 of 96, made strong magnets' net moments 14% too large on average, and gave moments to 13 of 22 that have no magnetic order. Its competing phases and elements may have used any of our builds. Put on one zero, their energies agreed within 0.13 meV per atom in nine of ten, but about one magnetic run in fifty ended in another state."}, "notes": ["The moments are spins alone, and a site's is that within a sphere whose radius is about 0.4 of its atom's shortest bond.", "A label such as Mn1 counts that element's sites, in the structure's order.", "The values with spin–orbit coupling rest on a further run, with no atom moved and the spins started along c. All the others leave it out.", "A crystal with this formula and space group has been made, but this one began from another, predicted structure, and needn't have the same arrangement of atoms.", "r²SCAN puts grey tin, the reference for Sn, about 0.1 eV per atom too far below white tin, the metal (against the real difference in Mehl et al., arXiv:2010.07168). So a metal's formation energy can be about 0.1 eV too high for each Sn atom, as our fit to measured intermetallics also finds, with a wide scatter. That changes its energy above the hull only where elemental Sn is a competing phase.", "Plain r²SCAN's moments in the antiferromagnetic metals that we tested were about right where the measured ones are large, but 1 to 2 μB too high where those are about 2 μB or less. Plain r²SCAN also gives moments, small or large, to many metals that have no magnetic order.", "r²SCAN's large moments on Mn made several metals' volumes over 5% too large in our tests."], "caution": "Some of these results are doubtful; see the notes after them.", "values": {"magnetic_order": "antiferromagnetic", "kind_of_order_is_decided_in_this_method": true, "net_moment_μB_per_formula_unit": 0.0, "site_moments_μB": {"Mn1": [3.6, -3.6], "Mn2": [3.9, -3.9]}, "with_spin_orbit": {"sizes_of_spin_moments_μB": {"Mn": {"from": 3.6, "to": 3.9}}}, "without_it_on_the_same_k_points": {"sizes_of_spin_moments_μB": {"Mn": {"from": 3.6, "to": 3.9}}}, "list_of_orders": [{"order": "the ground state's order (spins opposed in half of the Mn1–Mn2 pairs at 2.93 Å, all of the Mn1–Mn1 pairs at 4.74 Å and all of the Mn2–Mn2 pairs at 4.74 Å)", "energy_meV_per_magnetic_atom": -14.7}, {"order": "parallel spins", "energy_meV_per_magnetic_atom": 0}, {"order": "spins opposed in none of the Mn1–Mn2 pairs at 2.93 Å, half of the Mn1–Mn1 pairs at 4.74 Å and half of the Mn2–Mn2 pairs at 4.74 Å", "energy_meV_per_magnetic_atom": 3.0}, {"order": "spins opposed in all of the Mn1–Mn2 pairs at 2.93 Å, all of the Mn1–Mn1 pairs at 4.74 Å and all of the Mn2–Mn2 pairs at 4.74 Å", "energy_meV_per_magnetic_atom": 14.1}]}, "structure": {"cell": {"a": 6.701, "c": 11.579}, "sites": [["Mn", "4a", 0, 0, 0.25], ["Mn", "4c", 0, 0, 0], ["Sn", "16l", 0.1612, 0.6612, 0.1311]], "relaxed_in": "r²SCAN", "starting_structure": "a calculated one from the Alexandria database"}, "ground_state": {"method": "r²SCAN", "program": "dft", "energy_above_hull_meV_per_atom": 62}, "notes_on_the_results": {"notes": ["By their coarse meshes of k-points, the list's energies can be several meV off.", "Another structure of this formula, a measured one (COD 2207460) in space group I4/mcm too but with its atoms arranged differently, lies 12 meV per atom below the crystal.", "Spins are opposed in half of the Mn1–Mn2 pairs at 2.89 Å. The spins form (101) layers 1.4 Å apart, two up and two down.", "This is the lowest state found from 11 collinear starts. The list's distances and energies, per Mn, are from rougher runs with fewer k-points, on the structure relaxed from parallel spins. With the two compared states relaxed and with the full k-points, this state lies 27 meV per Mn below parallel spins. The list leaves out further states, from +61 up.", "In its magnetic order, a distortion shifts atoms by up to 0.03 Å, which is averaged out in the structure that is given."]}}